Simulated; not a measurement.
{"formula": "Y2CoMnO6", "space_group": "P2_1/c", "property": "vacancy", "of": {"defect": "Co vacancy", "charge": 0}, "method": {"name": "r²SCAN+U (U = 2.3 eV on Co and 1.7 eV on Mn) supercell, relaxed in a fixed cell", "program": "dft", "known_error": ""}, "notes": ["It is in a ferromagnetic supercell of 80 atoms that repeats every 10.5 Å.", "With a U, the energy of elemental Co has a shift that is fitted to measured formation enthalpies.", "In the compound the chemical potential of Co is at most its element's, and wherever it is lower, the vacancy costs less by as much.", "Only the neutral defect was calculated, though in a crystal with a gap a charged one may cost less.", "The remaining notes are on the crystal's structure and ground state.", "In our tests on oxides, the gap in r²SCAN with a U missed measured ones by 0.5 eV on average, and was about as often too wide as too narrow.", "r²SCAN+U can choose the wrong magnetic order, or give one to a crystal that really has none."], "values": {"formation_energy_with_its_atom_put_in_its_element_eV": 3.44, "element_as": "Co's fitted energy", "change_of_net_moment_muB": -1.0}, "structure": {"cell": {"a": 5.243, "b": 5.578, "c": 9.137, "beta": 124.7}, "sites": [["Y", "4e", 0.2294, 0.0718, 0.749], ["Co", "2a", 0, 0, 0], ["Mn", "2d", 0.5, 0, 0.5], ["O", "4e", 0.1517, 0.186, 0.4481], ["O", "4e", 0.2616, 0.7095, 0.4417], ["O", "4e", 0.3679, 0.0377, 0.2592]], "relaxed_in": "r²SCAN+U (U = 2.3 eV on Co and 1.7 eV on Mn)", "starting_structure": "a calculated one from the Materials Project"}, "ground_state": {"method": "r²SCAN+U", "program": "dft", "energy_above_hull_meV_per_atom": 0, "magnetic_order": "ferromagnetic"}, "notes_on_the_results": {"notes": ["Relaxing moves the nearest atoms: 6 O by 0.08 Å outwards on average.", "The crystal's gap in r²SCAN+U is 1.85 eV, and the vacancy leaves 4.0 empty states in it, about 1.0 eV above the valence band. Further empty levels lie down to about 0.2 eV under the conduction band.", "If Co's charge in the crystal is +2, as was assumed, its vacancy leaves two holes. A U can hold them on single atoms, so relaxations were started with them on chosen atoms, and with none chosen. In the lowest, they go partly to 1 Co at 5.2 Å and 1 Co at 7.5 Å from the empty site. The moment within those atoms' spheres is 3.0 μB, against 2.5 in the crystal. Of the three starts, one ended in that state. The start on 1 Co at 5.2 Å and 1 Co at 5.4 Å ended with them partly on 1 Co at 5.2 Å and 1 Co at 5.4 Å, 0.16 eV higher. The start with none chosen ended with them partly on 1 Co at 5.4 Å and 1 Co at 7.5 Å, 0.27 eV higher, and with a net moment of 43.0 μB in the cell against the lowest's 47.0. No start put a lone hole on a single anion. Other placements may be lower.", "A learned potential (PET-OMat) gave DFT its first guess, and found no other low minimum by pushing the atoms around this vacancy. Two further starting structures for DFT had a new bond between two of the vacancy's anions. Those gave no clearly lower form. Also relaxed: the same site from a starting structure with bonded anions, 2.29 eV higher (its largest move is O's 1.09 Å and its shortest new contact is O–O at 1.47 Å); the same site from a starting structure with bonded anions, 2.45 eV higher (its largest move is O's 1.18 Å and its shortest new contact is O–O at 1.47 Å)."]}, "run_times": {"this_property": ["The learned potential PET-OMat, relaxations of a supercell with a vacancy (79 atoms, 1 defect position): 47 s on 16 vCPUs (Intel Xeon).", "r²SCAN+U single point, 5 runs (spin-polarised): from 7 s (20 atoms, 96 k-points) to 97 s (79 atoms, 6 k-points) on 16 vCPUs, summing to 3.8 min.", "r²SCAN+U single point (20 atoms, 24 k-points, spin-polarised): 52 s on 4 vCPUs (Intel Xeon).", "r²SCAN+U relaxation in a fixed cell, 10 runs (6 k-points, spin-polarised): from 58 s (79 atoms, 9 steps) to 9.3 min (79 atoms, 8 steps) on 16 vCPUs, summing to 35 min.", "Together these used 11 vCPU-hours.", "Its runs, timed or not, include those on the perfect crystal, but not any shared ones behind its element's energy."]}}